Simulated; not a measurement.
{"formula": "PbFe3(PO4)(SO4)(OH)6", "space_group": "R3m", "property": "refractive index and optical absorption", "method": {"name": "r²SCAN+U by independent particles, moved to HSE06's gap, without excitons, local fields, phonons or spin–orbit coupling", "program": "dft", "known_error": "We have no test on magnets, and in our tests on 54 other crystals with direct gaps over 1.2 eV, it missed the refractive index measured below the gap by 3% on average."}, "notes": ["In a magnet one shift for all transitions is crude, and those within an ion's own shell, which colour many such crystals, are missing. Its magnetic order, with its orbitals, has less symmetry than the given structure, and so adds to any difference between polarisations. Domains, or warmth, would average that part out. If p, d or f levels of Pb form a band edge, spin–orbit coupling mixes them, which can brighten a weak or forbidden transition, though not one that parity forbids, and can shrink the spread between polarisations.", "The onsets share the error of HSE06's gap. In our tests on 44 magnetic insulators of 3d metals, HSE06 missed the measured gap, mostly an edge of absorption, by 0.7 eV on average, and was usually too wide.", "The remaining notes are on the crystal's structure and ground state.", "In our tests on oxides, the gap in r²SCAN with a U missed measured ones by 0.5 eV on average, and was about as often too wide as too narrow.", "r²SCAN+U can choose the wrong magnetic order, or give one to a crystal that really has none."], "caution": "Some of these results are doubtful; see the notes after them.", "values": {"refractive_index_at_long_wavelengths": 1.86, "electronic_permittivity": 3.47, "refractive_index_at_589_nm": 1.91, "refractive_index_at_589_nm_by_polarisation": {"across c": 1.9, "along c": 1.93}, "birefringence_at_long_wavelengths": 0.031, "birefringence_at_589_nm": 0.033, "abbe_number": 22, "onset_of_direct_absorption_at_1_per_μm_eV": 3.77, "onset_above_band_gap_eV": 0.03, "onset_of_direct_absorption_at_10_per_μm_eV": 4.0, "direct_absorption_at_589_nm_per_μm": 0, "efficiency_of_an_ideal_solar_cell_0.5_μm_thick_by_direct_absorption_percent": 0.4}, "measured": ["Measured: refractive index 1.93 (corkite, at 589 nm, in the basal plane)."], "structure": {"cell": {"a": 7.317, "c": 16.776}, "sites": [["Pb", "3a", 0, 0, -0.0021], ["Fe", "9b", 0.164, 0.836, 0.8279], ["H", "9b", 0.1337, 0.8663, 0.556], ["H", "9b", 0.1978, 0.8022, 0.1083], ["P", "3a", 0, 0, 0.6843], ["S", "3a", 0, 0, 0.3091], ["O", "3a", 0, 0, 0.3967], ["O", "3a", 0, 0, 0.5937], ["O", "9b", 0.1144, 0.8856, 0.7172], ["O", "9b", 0.1264, 0.8736, 0.1303], ["O", "9b", 0.207, 0.793, 0.5357], ["O", "9b", 0.2229, 0.7771, 0.9461]], "relaxed_in": "r²SCAN+U (U = 2.5 eV on Fe)", "starting_structure": "a measured one from the Crystallography Open Database"}, "ground_state": {"method": "r²SCAN+U", "program": "dft", "energy_above_hull_meV_per_atom": 0, "magnetic_order": "antiferromagnetic"}, "notes_on_the_results": {"notes": ["Every transition is moved up by 1.06 eV, which makes the least direct gap 3.74 eV, as in HSE06. That is also its band gap.", "The transition across r²SCAN+U's least direct gap is weak: its Kane energy 2|p|²/m is 0.04 eV, as a mean over polarisations (0.06 across c and 0.00 along c). No transition at that point up to 3.0 eV higher has a mean Kane energy of 1 eV.", "Some polarisation reaches 1 per μm at 3.74 eV, and at 3.93 eV all of them do, a spread of 0.18 eV. By axis, it is first reached at 3.76 eV across c and 3.92 eV along c.", "Up to 11 eV, the mean ε₂, smoothed, has peaks of 1.8 at 4.3 eV, 2.5 at 5.6 eV and 3.4 at 8.4 eV.", "The order of its spins splits polarisations that the given structure makes alike, so the spread of the onsets is unsure, and the birefringence may owe something to that order.", "The remaining notes are on the crystal's structure and ground state.", "A non-collinear magnetic order, of which none was calculated, is likely to be lower.", "In its magnetic order, a distortion shifts atoms by up to 0.08 Å, which is averaged out in the structure that is given."]}, "run_times": {"this_property": ["HSE06 single point with band energies (52 atoms, 18 k-points, bands at 6 k-points, spin-polarised): 2.7 min on 32 vCPUs (AMD EPYC).", "r²SCAN+U single point with independent-particle optics, 2 runs (52 atoms, 108 k-points, spin-polarised): 12 min (1 k-point for the optics, 103 empty bands) and 75 min (156 empty bands) on 16 vCPUs.", "Together these used 25 vCPU-hours."]}}